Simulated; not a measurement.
{"formula": "SrCoRhP2", "space_group": "I-4m2", "property": "plasma frequency and Fermi velocity", "method": {"name": "r²SCAN", "program": "The DFT code and BoltzTraP2 26.3.1", "known_error": "In our tests on 28 metals, its plasma frequencies missed the measured ones by 13% in the median and were mostly too high, most of all in the magnets Fe and FeSn, at 1.7 and 2.6 times the measured."}, "notes": ["BoltzTraP2 interpolated the bands from 492 irreducible k-points. The sums over the Fermi surface are at 300 K, without spin–orbit coupling. The plasma frequency is Drude's, unscreened. All electrons are taken to have one mean free path λ, which isn't calculated. Correlations that make electrons heavier are left out.", "These are the figures of the magnetic order that is given, and can change much with that order.", "The remaining notes are on the crystal's structure and ground state.", "r²SCAN puts the magnetic metals Cr, Fe and Co too low in energy beside many of their compounds, so one that has been made can seem unstable, most of all where that element is among its competing phases.", "r²SCAN can give a metal moments that are too large, or that the real one lacks, and can choose the wrong order."], "structure": {"cell": {"a": 3.913, "c": 11.583}, "sites": [["Sr", "2a", 0, 0, 0], ["Co", "2c", 0, 0.5, 0.25], ["Rh", "2d", 0, 0.5, 0.75], ["P", "4e", 0, 0, 0.3519]], "relaxed_in": "r²SCAN", "starting_structure": "a calculated one from the Alexandria database"}, "values": {"plasma_frequency_eV": 3.58, "rms_fermi_velocity_1e5_m_per_s": 4.54, "resistivity_times_mean_free_path_1e-16_ohm_m2": 19.3, "lowest_plasma_frequency_eV": 2.65, "highest_plasma_frequency_eV": 3.96, "resistivity_times_mean_free_path_along_best_axis_1e-16_ohm_m2": 16.2, "resistivity_times_mean_free_path_along_worst_axis_1e-16_ohm_m2": 31.2}, "ground_state": {"method": "r²SCAN", "program": "dft", "energy_above_hull_meV_per_atom": 42, "magnetic_order": "antiferromagnetic"}, "notes_on_the_results": {"notes": ["The plasma frequency is 3.96 eV in the ab plane and 2.65 along c, with a root mean square of 3.58. On their own k-mesh, these sums have 0.42 states per eV and atom at the Fermi level.", "The resistivity times λ is 16.2 × 10⁻¹⁶ Ω m² in the ab plane and 31.2 along c, with a harmonic mean of 19.3."]}, "run_times": {"this_property": ["r²SCAN single point with band energies, 5 runs (10 atoms, 504 k-points, spin-polarised): from 25 s (bands at 83 k-points) to 56 s (bands at 320 k-points) on 16 vCPUs (AMD EPYC), summing to 3.7 min.", "BoltzTraP2, band interpolation and Boltzmann transport, 3 runs (10 atoms, 10 bands): from 5 s (83 irreducible k-points) to 5 s (492 irreducible k-points) on 4 vCPUs (AMD EPYC), summing to 15 s.", "Together these used 60 vCPU-minutes."]}}